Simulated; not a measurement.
{"material": "monolayer HfS₂ on Co(10-10)", "family": "contacts to monolayer semiconductors", "design": {"channel": "HfS2", "contact": "Co", "face": "(10-10)"}, "system": "monolayer HfS₂ on Co(10-10)", "channel": "HfS₂", "contact": "Co", "contact_structure": "hcp", "contact_face": "(10-10)", "method": "One unstrained sheet on a slab of the contact, relaxed in r²SCAN+rVV10 by our DFT code, with 0.1 eV of Gaussian smearing, from a structure that the learned potential PET-MAD had chosen and relaxed. The free sheet's HSE06 band edges, with spin–orbit shifts from r²SCAN in VASP, are placed by the electrostatic potential at the sheet's innermost atoms. The values are the cells' weighted mean.", "check_against_measurements": {"summary": "Against published spectra of 18 monolayers on clean conductors (such as those of Bruix et al.), hole barriers were 0.20 eV off (root mean square, and 0.64 at worst), and the change from one channel to another 0.13 eV off, while three monolayer transistors' electron barriers (Xing et al. and Liu et al.) were 0.16 to 0.63 eV under the calculated ones. The change from one contact to another is much less sure: in those spectra it was 0.23 eV off, no better than predicting no change (0.20), and in devices, mostly of thicker flakes that were calculated as one sheet, it was 0.34 eV off against 0.42, a gain that rests on one laboratory's series, with only 5 of 14 large calculated changes measured at half their size or more. One more measured contact gave no result, as its relaxation didn't settle. A later comparison, with one spectrum each of MoSSe, WSSe, PtTe₂, phosphorene, arsenene and PbI₂ (such as that of Sakano et al.), was worse: their hole barriers were 0.38 eV off (0.73 for phosphorene), and a change of channel 0.41 eV, against 0.73 for predicting none. Beyond those, only the dichalcogenides of Mo and W, PtSe₂, InSe and GaSe were compared. The other properties, the metallic compounds and most of the other contacts weren't.", "properties": {"electron barrier": {"bar": "missed, with an error of 0.23 eV in a change of contact in spectra, against 0.20 for predicting no change, though it met the bar in devices and, over all the spectra, for a change of channel", "least_change_taken_as_resolved": "0.45 eV"}, "hole barrier": {"bar": "missed, with an error of 0.23 eV in a change of contact in spectra, against 0.20 for predicting no change, though it met the bar in devices and, over all the spectra, for a change of channel", "least_change_taken_as_resolved": "0.45 eV"}}, "failed": {"a barrier's change between two contacts, against spectra": "an error in a change of 0.23 eV, against a bar of 0.40 and 0.20 for predicting no change, though it beat that against devices"}}, "limits": "This is an ideal, clean and static contact to an undoped sheet, unlike a metal that is evaporated straight onto one. The free sheet's edges are moved rigidly, which leaves out the contact's screening of the gap and the mixing of their states. Barriers read from transistors can be far lower. Only pure Fe, Co and Ni have spin, and no charge density wave is looked for, though a contact's free top layer can relax into one. The sheet can shift one thin slab's work function by up to about 0.3 eV.", "caution": "Some of these results are doubtful; see the notes after them.", "definitions": "The electron barrier is the sheet's conduction edge less the Fermi level, and the hole barrier the Fermi level less its valence edge. The spacing is between the two facing planes of atoms. The work of separation parts the two without letting either relax.", "free_sheet": {"structure": "1T", "lattice_A": [3.633, 3.633], "ionisation_energy_eV": 6.946, "electron_affinity_eV": 4.893}, "values": {"electron_barrier_eV": 0.377, "hole_barrier_eV": 1.676, "work_function_of_slab_underside_eV": 4.838, "vacuum_level_change_on_adding_sheet_eV": 0.149, "rigid_work_of_separation_J_per_m2": 1.41, "spacing_between_outer_planes_A": 1.701}, "cells": [{"contact_thickness": "8 planes", "contact_strains": [0.0292, -0.0346], "area_A2": 68.59, "weight": 0.5, "values": {"electron_barrier_eV": 0.372, "hole_barrier_eV": 1.681, "work_function_of_slab_underside_eV": 4.863, "vacuum_level_change_on_adding_sheet_eV": 0.129, "rigid_work_of_separation_J_per_m2": 1.403, "spacing_between_outer_planes_A": 1.705}, "largest_force_eV_per_A": 0.024, "structure_from_learned_potential": {"cell_A": [[0.0, 6.293, 0.0], [-10.9, 0.0, 0.0], [0.0, 0.0, 25.458]], "symbols": ["Hf", "S", "S", "Hf", "S", "S", "Hf", "S", "S", "Hf", "S", "S", "Hf", "S", "S", "Hf", "S", "S", "Co", "Co", "Co", "Co", "Co", "Co", "Co", "Co", "Co", "Co", "Co", "Co", "Co", "Co", "Co", "Co", "Co", "Co", "Co", "Co", "Co", "Co", "Co", "Co", "Co", "Co", "Co", "Co", "Co", "Co", "Co", "Co", "Co", "Co", "Co", "Co", "Co", "Co", "Co", "Co", "Co", "Co", "Co", "Co", "Co", "Co", "Co", "Co", "Co", "Co", "Co", "Co", "Co", "Co", "Co", "Co"], "positions_A": [[-11.43, 4.231, 16.99], [-11.764, 6.438, 18.03], [-9.648, 5.397, 15.557], [-13.352, 7.42, 15.969], [-13.442, 9.318, 17.743], [-11.072, 8.543, 15.284], [-7.786, 4.329, 16.983], [-7.749, 6.404, 18.441], [-6.312, 5.404, 15.202], [-9.666, 7.405, 17.125], [-9.657, 9.567, 18.458], [-7.957, 8.485, 15.646], [-4.25, 4.294, 16.34], [-4.045, 6.338, 17.754], [-2.071, 4.998, 15.088], [-6.047, 7.459, 16.88], [-5.839, 9.593, 18.165], [-4.661, 8.454, 14.931], [0.086, 0.042, 13.702], [-1.5, 1.843, 13.65], [-3.149, 3.547, 13.919], [-6.232, 0.915, 13.838], [-4.66, 5.368, 13.753], [-7.806, 2.698, 13.623], [-9.29, 4.548, 13.63], [-0.773, 4.084, 13.06], [-2.294, 5.877, 13.156], [-3.838, 1.329, 13.118], [-6.997, 4.953, 13.125], [-5.451, 3.142, 13.072], [-8.543, 0.481, 13.041], [-10.106, 2.297, 13.159], [-10.121, 5.394, 11.661], [-0.779, 0.899, 11.661], [-2.336, 2.697, 11.661], [-5.45, 0.0, 11.661], [-3.893, 4.495, 11.661], [-7.007, 1.798, 11.661], [-8.564, 3.596, 11.661], [0.0, 3.146, 11.034], [-1.557, 4.944, 11.034], [-3.114, 0.45, 11.034], [-6.228, 4.045, 11.034], [-4.671, 2.248, 11.034], [-7.786, 5.844, 11.034], [-9.343, 1.348, 11.034], [-9.343, 4.495, 9.595], [0.0, 0.0, 9.595], [-1.557, 1.798, 9.595], [-4.671, 5.394, 9.595], [-3.114, 3.596, 9.595], [-6.228, 0.899, 9.595], [-7.786, 2.697, 9.595], [-10.121, 2.248, 8.979], [-0.779, 4.045, 8.979], [-2.336, 5.844, 8.979], [-5.45, 3.146, 8.979], [-3.893, 1.348, 8.979], [-7.007, 4.944, 8.979], [-8.564, 0.45, 8.979], [-8.564, 3.596, 7.511], [-10.121, 5.394, 7.511], [-0.779, 0.899, 7.511], [-3.893, 4.495, 7.511], [-2.336, 2.697, 7.511], [-5.45, 0.0, 7.511], [-7.007, 1.798, 7.511], [-9.343, 1.348, 7.0], [0.0, 3.146, 7.0], [-1.557, 4.944, 7.0], [-4.671, 2.248, 7.0], [-3.114, 0.45, 7.0], [-6.228, 4.045, 7.0], [-7.786, 5.844, 7.0]]}, "structure_after_dft": {"cell_A": [[0.0, 6.293, 0.0], [-10.9, 0.0, 0.0], [0.0, 0.0, 25.458]], "symbols": ["Hf", "S", "S", "Hf", "S", "S", "Hf", "S", "S", "Hf", "S", "S", "Hf", "S", "S", "Hf", "S", "S", "Co", "Co", "Co", "Co", "Co", "Co", "Co", "Co", "Co", "Co", "Co", "Co", "Co", "Co", "Co", "Co", "Co", "Co", "Co", "Co", "Co", "Co", "Co", "Co", "Co", "Co", "Co", "Co", "Co", "Co", "Co", "Co", "Co", "Co", "Co", "Co", "Co", "Co", "Co", "Co", "Co", "Co", "Co", "Co", "Co", "Co", "Co", "Co", "Co", "Co", "Co", "Co", "Co", "Co", "Co", "Co"], "positions_A": [[-11.516, 4.205, 17.276], [-11.757, 6.403, 18.368], [-9.759, 5.335, 15.763], [-13.343, 7.4, 16.418], [-13.49, 9.315, 18.143], [-11.21, 8.521, 15.609], [-7.861, 4.199, 17.059], [-7.802, 6.282, 18.606], [-6.262, 5.358, 15.468], [-9.695, 7.343, 17.334], [-9.68, 9.5, 18.636], [-7.952, 8.307, 15.76], [-4.302, 4.232, 16.669], [-4.104, 6.275, 18.126], [-2.21, 5.045, 15.386], [-6.068, 7.378, 17.169], [-5.953, 9.533, 18.404], [-4.557, 8.37, 15.266], [0.045, 0.015, 13.803], [-1.536, 1.784, 13.814], [-3.181, 3.524, 13.983], [-6.231, 0.946, 13.948], [-4.688, 5.358, 13.816], [-7.816, 2.719, 13.728], [-9.328, 4.507, 13.763], [-0.791, 4.024, 13.047], [-2.323, 5.806, 13.17], [-3.849, 1.311, 13.118], [-6.991, 4.968, 13.103], [-5.444, 3.134, 13.037], [-8.539, 0.476, 13.033], [-10.132, 2.257, 13.085], [-10.121, 5.394, 11.716], [-0.779, 0.899, 11.716], [-2.336, 2.697, 11.716], [-5.45, 0.0, 11.716], [-3.893, 4.495, 11.716], [-7.007, 1.798, 11.716], [-8.564, 3.596, 11.716], [0.0, 3.146, 10.959], [-1.557, 4.944, 10.959], [-3.114, 0.45, 10.959], [-6.228, 4.045, 10.959], [-4.671, 2.248, 10.959], [-7.786, 5.844, 10.959], [-9.343, 1.348, 10.959], [-9.343, 4.495, 9.549], [0.0, 0.0, 9.549], [-1.557, 1.798, 9.549], [-4.671, 5.394, 9.549], [-3.114, 3.596, 9.549], [-6.228, 0.899, 9.549], [-7.786, 2.697, 9.549], [-10.121, 2.248, 8.79], [-0.779, 4.045, 8.79], [-2.336, 5.844, 8.79], [-5.45, 3.146, 8.79], [-3.893, 1.348, 8.79], [-7.007, 4.944, 8.79], [-8.564, 0.45, 8.79], [-8.564, 3.596, 7.376], [-10.121, 5.394, 7.376], [-0.779, 0.899, 7.376], [-3.893, 4.495, 7.376], [-2.336, 2.697, 7.376], [-5.45, 0.0, 7.376], [-7.007, 1.798, 7.376], [-9.343, 1.348, 6.732], [0.0, 3.146, 6.732], [-1.557, 4.944, 6.732], [-4.671, 2.248, 6.732], [-3.114, 0.45, 6.732], [-6.228, 4.045, 6.732], [-7.786, 5.844, 6.732]]}}, {"contact_thickness": "10 planes", "contact_strains": [0.0292, -0.0346], "area_A2": 68.59, "weight": 0.5, "values": {"electron_barrier_eV": 0.382, "hole_barrier_eV": 1.671, "work_function_of_slab_underside_eV": 4.814, "vacuum_level_change_on_adding_sheet_eV": 0.168, "rigid_work_of_separation_J_per_m2": 1.417, "spacing_between_outer_planes_A": 1.696}, "largest_force_eV_per_A": 0.039, "structure_from_learned_potential": {"cell_A": [[0.0, 6.293, 0.0], [-10.9, 0.0, 0.0], [0.0, 0.0, 27.543]], "symbols": ["Hf", "S", "S", "Hf", "S", "S", "Hf", "S", "S", "Hf", "S", "S", "Hf", "S", "S", "Hf", "S", "S", "Co", "Co", "Co", "Co", "Co", "Co", "Co", "Co", "Co", "Co", "Co", "Co", "Co", "Co", "Co", "Co", "Co", "Co", "Co", "Co", "Co", "Co", "Co", "Co", "Co", "Co", "Co", "Co", "Co", "Co", "Co", "Co", "Co", "Co", "Co", "Co", "Co", "Co", "Co", "Co", "Co", "Co", "Co", "Co", "Co", "Co", "Co", "Co", "Co", "Co", "Co", "Co", "Co", "Co", "Co", "Co", "Co", "Co", "Co", "Co", "Co", "Co", "Co", "Co", "Co", "Co", "Co", "Co", "Co", "Co"], "positions_A": [[-13.841, 3.87, 18.954], [-13.634, 6.0, 20.247], [-12.45, 4.861, 17.008], [-15.581, 7.035, 19.072], [-15.541, 9.111, 20.523], [-14.11, 8.1, 17.282], [-10.247, 3.833, 18.06], [-10.34, 5.729, 19.833], [-7.97, 4.956, 17.372], [-12.046, 6.996, 18.424], [-11.844, 9.041, 19.837], [-9.869, 7.705, 17.173], [-6.562, 3.815, 19.21], [-6.554, 5.978, 20.543], [-4.857, 4.9, 17.733], [-8.329, 6.934, 19.076], [-8.659, 9.142, 20.118], [-6.545, 8.1, 17.642], [-0.038, -0.051, 16.01], [-1.552, 1.767, 15.838], [-3.12, 3.61, 15.926], [-6.18, 0.947, 15.718], [-4.699, 5.388, 15.708], [-7.706, 2.733, 15.789], [-9.289, 4.536, 15.738], [-0.727, 4.025, 15.19], [-2.34, 5.834, 15.142], [-3.886, 1.355, 15.196], [-6.998, 4.987, 15.229], [-5.433, 3.173, 15.113], [-8.561, 0.482, 15.128], [-10.084, 2.273, 15.226], [-10.121, 5.394, 13.756], [-0.779, 0.899, 13.756], [-2.336, 2.697, 13.756], [-5.45, 0.0, 13.756], [-3.893, 4.495, 13.756], [-7.007, 1.798, 13.756], [-8.564, 3.596, 13.756], [0.0, 3.146, 13.108], [-1.557, 4.944, 13.108], [-3.114, 0.45, 13.108], [-6.228, 4.045, 13.108], [-4.671, 2.248, 13.108], [-7.786, 5.844, 13.108], [-9.343, 1.348, 13.108], [-9.343, 4.495, 11.679], [0.0, 0.0, 11.679], [-1.557, 1.798, 11.679], [-4.671, 5.394, 11.679], [-3.114, 3.596, 11.679], [-6.228, 0.899, 11.679], [-7.786, 2.697, 11.679], [-10.121, 2.248, 11.035], [-0.779, 4.045, 11.035], [-2.336, 5.844, 11.035], [-5.45, 3.146, 11.035], [-3.893, 1.348, 11.035], [-7.007, 4.944, 11.035], [-8.564, 0.45, 11.035], [-8.564, 3.596, 9.604], [-10.121, 5.394, 9.604], [-0.779, 0.899, 9.604], [-3.893, 4.495, 9.604], [-2.336, 2.697, 9.604], [-5.45, 0.0, 9.604], [-7.007, 1.798, 9.604], [-9.343, 1.348, 8.973], [0.0, 3.146, 8.973], [-1.557, 4.944, 8.973], [-4.671, 2.248, 8.973], [-3.114, 0.45, 8.973], [-6.228, 4.045, 8.973], [-7.786, 5.844, 8.973], [-7.786, 2.697, 7.518], [-9.343, 4.495, 7.518], [0.0, 0.0, 7.518], [-3.114, 3.596, 7.518], [-1.557, 1.798, 7.518], [-4.671, 5.394, 7.518], [-6.228, 0.899, 7.518], [-8.564, 0.45, 7.0], [-10.121, 2.248, 7.0], [-0.779, 4.045, 7.0], [-3.893, 1.348, 7.0], [-2.336, 5.844, 7.0], [-5.45, 3.146, 7.0], [-7.007, 4.944, 7.0]]}, "structure_after_dft": {"cell_A": [[0.0, 6.293, 0.0], [-10.9, 0.0, 0.0], [0.0, 0.0, 27.543]], "symbols": ["Hf", "S", "S", "Hf", "S", "S", "Hf", "S", "S", "Hf", "S", "S", "Hf", "S", "S", "Hf", "S", "S", "Co", "Co", "Co", "Co", "Co", "Co", "Co", "Co", "Co", "Co", "Co", "Co", "Co", "Co", "Co", "Co", "Co", "Co", "Co", "Co", "Co", "Co", "Co", "Co", "Co", "Co", "Co", "Co", "Co", "Co", "Co", "Co", "Co", "Co", "Co", "Co", "Co", "Co", "Co", "Co", "Co", "Co", "Co", "Co", "Co", "Co", "Co", "Co", "Co", "Co", "Co", "Co", "Co", "Co", "Co", "Co", "Co", "Co", "Co", "Co", "Co", "Co", "Co", "Co", "Co", "Co", "Co", "Co", "Co", "Co"], "positions_A": [[-13.844, 3.781, 19.276], [-13.718, 5.929, 20.523], [-12.354, 4.772, 17.368], [-15.627, 6.897, 19.202], [-15.574, 8.98, 20.731], [-14.06, 8.039, 17.585], [-10.227, 3.796, 18.49], [-10.37, 5.7, 20.237], [-8.074, 4.918, 17.725], [-12.077, 6.918, 18.765], [-11.876, 8.963, 20.212], [-9.967, 7.717, 17.494], [-6.574, 3.742, 19.46], [-6.56, 5.894, 20.76], [-4.835, 4.714, 17.885], [-8.394, 6.892, 19.394], [-8.642, 9.092, 20.472], [-6.628, 8.024, 17.89], [-0.066, -0.077, 16.105], [-1.576, 1.756, 15.944], [-3.124, 3.631, 16.085], [-6.211, 0.912, 15.88], [-4.698, 5.413, 15.847], [-7.73, 2.72, 15.943], [-9.317, 4.483, 15.93], [-0.729, 3.995, 15.254], [-2.327, 5.821, 15.162], [-3.873, 1.368, 15.222], [-7.016, 4.955, 15.202], [-5.42, 3.172, 15.157], [-8.578, 0.432, 15.175], [-10.102, 2.21, 15.3], [-10.121, 5.394, 13.839], [-0.779, 0.899, 13.839], [-2.336, 2.697, 13.839], [-5.45, 0.0, 13.839], [-3.893, 4.495, 13.839], [-7.007, 1.798, 13.839], [-8.564, 3.596, 13.839], [0.0, 3.146, 13.074], [-1.557, 4.944, 13.074], [-3.114, 0.45, 13.074], [-6.228, 4.045, 13.074], [-4.671, 2.248, 13.074], [-7.786, 5.844, 13.074], [-9.343, 1.348, 13.074], [-9.343, 4.495, 11.678], [0.0, 0.0, 11.678], [-1.557, 1.798, 11.678], [-4.671, 5.394, 11.678], [-3.114, 3.596, 11.678], [-6.228, 0.899, 11.678], [-7.786, 2.697, 11.678], [-10.121, 2.248, 10.919], [-0.779, 4.045, 10.919], [-2.336, 5.844, 10.919], [-5.45, 3.146, 10.919], [-3.893, 1.348, 10.919], [-7.007, 4.944, 10.919], [-8.564, 0.45, 10.919], [-8.564, 3.596, 9.514], [-10.121, 5.394, 9.514], [-0.779, 0.899, 9.514], [-3.893, 4.495, 9.514], [-2.336, 2.697, 9.514], [-5.45, 0.0, 9.514], [-7.007, 1.798, 9.514], [-9.343, 1.348, 8.756], [0.0, 3.146, 8.756], [-1.557, 4.944, 8.756], [-4.671, 2.248, 8.756], [-3.114, 0.45, 8.756], [-6.228, 4.045, 8.756], [-7.786, 5.844, 8.756], [-7.786, 2.697, 7.345], [-9.343, 4.495, 7.345], [0.0, 0.0, 7.345], [-3.114, 3.596, 7.345], [-1.557, 1.798, 7.345], [-4.671, 5.394, 7.345], [-6.228, 0.899, 7.345], [-8.564, 0.45, 6.697], [-10.121, 2.248, 6.697], [-0.779, 4.045, 6.697], [-3.893, 1.348, 6.697], [-2.336, 5.844, 6.697], [-5.45, 3.146, 6.697], [-7.007, 4.944, 6.697]]}}], "notes_on_the_results": {"notes": ["in the second cell, the atoms of the sheet's lowest plane lie from 1.41 to 1.93 Å over the contact's top plane, and the barriers are means over places that differ by up to 0.24 eV", "the sheet is chemically bound, by over 1 J/m², so mixed states may lie in its gap, and the barriers only say where the free sheet's edges would lie"]}, "run_times": ["starting structure from the learned potential PET-MAD, 2 runs (74 to 88 atoms): 64 to 79 s each on 16 vCPUs (Intel Xeon).", "r²SCAN+rVV10 relaxation in our DFT code, 2 runs (74 to 88 atoms): 1,554 to 2,512 s each on 60 vCPUs (AMD EPYC, Intel Xeon).", "r²SCAN+rVV10 single point in our DFT code, 2 runs (74 to 88 atoms): 1,099 to 1,719 s each on 60 vCPUs (AMD EPYC).", "r²SCAN+rVV10 single points on the whole and its two parts in our DFT code, 2 runs (74 to 88 atoms): 425 to 744 s each on 60 vCPUs (AMD EPYC)."]}